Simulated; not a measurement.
{"formula": "C6H9ClN2O6S", "space_group": "P2_1", "property": "band gap under pressure", "method": {"name": "r²SCAN+rVV10, from cells of slightly less and more volume with the shape and atoms relaxed, at 0 K", "program": "dft", "known_error": "In our tests of r²SCAN on nine mostly stiff crystals without moments, the gap's dE/d ln V was on average 1.0 eV from the measured one and its dE/dP 7 meV per GPa, though a soft crystal's error per GPa can be many times that."}, "notes": ["Its molecules, chains or layers are only weakly bound to one another, so the modulus, and any slope per GPa, is rough.", "The remaining notes are on the crystal's structure and ground state.", "In a crystal of molecules, the gap in r²SCAN+rVV10 was typically 35 to 45% narrower than by G₀W₀ in our tests."], "structure": {"cell": {"a": 4.805, "b": 10.358, "c": 9.669, "beta": 94.26}, "sites": [["C", "2a", 0.0015, 0, 0.4771], ["C", "2a", 0.0703, 0.0321, 0.3446], ["C", "2a", 0.0669, 0.6338, 0.7232], ["C", "2a", 0.2013, 0.5708, 0.4615], ["C", "2a", 0.2731, 0.7043, 0.6638], ["C", "2a", 0.3407, 0.6726, 0.5309], ["H", "2a", 0.0574, 0.2637, 0.1318], ["H", "2a", 0.1096, 0.1258, 0.8041], ["H", "2a", 0.105, 0.9211, 0.5329], ["H", "2a", 0.1734, 0.1127, 0.1093], ["H", "2a", 0.1574, 0.6495, 0.9348], ["H", "2a", 0.1785, 0.7228, 0.1923], ["H", "2a", 0.2285, 0.9781, 0.2954], ["H", "2a", 0.3777, 0.783, 0.7203], ["H", "2a", 0.5014, 0.7258, 0.482], ["O", "2a", 0.1063, 0.3882, 0.9313], ["O", "2a", 0.1622, 0.4048, 0.2622], ["O", "2a", 0.4343, 0.0554, 0.7231], ["O", "2a", 0.4642, 0.8073, 0.9709], ["O", "2a", 0.4716, 0.3426, 0.787], ["O", "2a", 0.4939, 0.0213, 0.059], ["N", "2a", -0.007, 0.6672, 0.8627], ["N", "2a", 0.1002, 0.6313, 0.1856], ["S", "2a", 0.2736, 0.5321, 0.2895], ["Cl", "2a", 0.4057, 0.3891, 0.9222]], "relaxed_in": "r²SCAN+rVV10", "starting_structure": "a measured one from the Crystallography Open Database"}, "values": {"gap_slope_with_pressure_meV_per_GPa": -114, "gap_slope_with_log_volume_eV": 2.44, "least_direct_gap_slope_with_log_volume_eV": 1.28, "hydrostatic_bulk_modulus_GPa": 21.4}, "ground_state": {"method": "r²SCAN+rVV10", "program": "dft", "energy_above_hull_meV_per_atom": 514, "band_gap_eV": 4.3, "magnetic_order": "none"}, "notes_on_the_results": {"notes": ["With 2% less and more volume (steps of 0.02 in ln V), and the shape and atoms relaxed, the pressure changes by +0.46 and −0.40 GPa, which is a bulk modulus of 21.4 GPa. Each 1% of volume changes a by 0.45%, b by 0.22% and c by 0.30%, and the angles too.", "The r²SCAN+rVV10 gap changes by −50 meV when squeezed and by +48 meV when stretched, so dE/d ln V is 2.44 eV and dE/dP is −114.2 meV per GPa.", "The least direct gap changes by −25 meV when squeezed and by +26 meV when stretched, so its dE/d ln V is 1.28 eV and its dE/dP is −59.7 meV per GPa.", "The remaining notes are on the crystal's structure and ground state.", "Its volume ends 5% smaller than in the measured structure from which it began. The calculation leaves out thermal and zero-point expansion."]}, "run_times": {"this_property": ["r²SCAN+rVV10 relaxation in a fixed cell, 9 runs (50 atoms, 84 k-points): from 23 s (1 step) to 2.4 min (8 steps) on 16 vCPUs, summing to 12 min.", "r²SCAN+rVV10 single point with band energies, 3 runs (50 atoms, 20 k-points, bands at 28 k-points): 20 to 31 s each on 16 vCPUs (Intel Xeon), summing to 79 s.", "Together these used 3.6 vCPU-hours."]}}